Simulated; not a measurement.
{"material": "amorphous C₇₈Si₂₂ at 2.014 g/cm³", "family": "covalent amorphous films", "design": {"base": "C", "second": "Si", "second_percent": 22, "third": null, "third_percent": 0, "fourth": null, "fourth_percent": 0, "packing": 69}, "nominal_atomic_percent": {"C": 78.0, "Si": 22.0}, "method": "One cell of this glass, which learned potentials quenched from the melt and DFT then relaxed. One cell's values scatter about the glass's. Springs hindered gas molecules from forming while it was hot, and where there is Si they also hinder any O from bonding to C or H. The density is an input. So fast a quench leaves far more dangling bonds than a real film has, and the composition may really crystallise or unmix. VASP then calculated the cells in r²SCAN+rVV10 at one k-point, without spin. A cell counts as relaxed if no force is over 0.15 eV/Å. A learned potential proposes how the ions follow a strain or a field, and directions in which it slides are pinned. That can leave one cell's modulus a fifth too high. The moduli are Voigt's averages, an upper bound. Neighbours are counted within 0.4 Å of the sum of their covalent radii but not across four-membered rings, and their means are over the atoms other than hydrogen. The mean bond length averages each kind of bond's median, and leaves out bonds to hydrogen. The formation energy is from the elements' crystals and molecules, whose runs had their own cutoff and k-meshes, with no correction. The electrons' responses are plain r²SCAN's. The spectrum is of independent electrons on a finer mesh, with the empty bands raised by HSE06's shift. The index is at 633 nm, from ε∞ in a finite field, with that spectrum's dispersion. A defect's absorption can pull a cell's index below √ε∞.", "check_against_measurements": {"summary": "Against measurements on deposited films, at their measured densities, this method's mean error, and its root-mean-square error in a change, were: Young's modulus 15% high and 31% (9 cases, and 4 with no value); index 31% high and 76% (10 cases, and 7 with no value); dielectric constant κ 4% low and 23% (13 cases, and 1 with no value). Over amorphous materials of all sorts, they were 1% high and 2% for 50 bond lengths, and 1% high and 13% for 53 coordination numbers. The index did no better than predicting no change. No formation energy or thermal conductivity was compared.", "properties": {"Young's modulus": {"bar": "missed, with an error in a change of 31%, against a bar of 22% and 143% for predicting no change", "least_change_taken_as_resolved": "37%"}, "dielectric constant κ": {"bar": "missed, with an error in a change of 23%, against a bar of 15% and 40% for predicting no change", "least_change_taken_as_resolved": "27%"}, "mean bond length": {"bar": "missed, with an error in a change of 2.7% among films, against a bar of 2% and 22% for predicting no change", "least_change_taken_as_resolved": "4%"}, "mean coordination number": {"bar": "missed, with an error in a change of 13% (15% among films), against a bar of 10% and 69% for predicting no change", "least_change_taken_as_resolved": "17%"}}, "failed": {"refractive index": "an error in a change of 76%, against a bar of 3.5% and 18% for predicting no change"}}, "atoms_in_the_cell": {"C": 78, "Si": 22}, "density_g_per_cm3": 2.014, "youngs_modulus_gpa": 167.604, "mean_coordination": 3.26, "mean_bond_length_angstrom": 1.682, "formation_energy_ev_per_atom": 0.553, "pressure_gpa": -4.319, "bulk_modulus_gpa": 102.304, "shear_modulus_gpa": 68.301, "hse06_gap_between_levels_at_gamma_ev": 0.491, "failures": ["It gave no response to a field. Its ε∞ was very uneven or far too large, as a level in the gap can make it, and is left out."], "structure_from_the_learned_potential": {"cubic_cell_side_angstrom": 10.863, "positions_angstrom": {"C": [[1.499, 7.33, 4.774], [8.102, 3.43, 5.597], [4.912, 8.705, 6.244], [8.175, 8.291, 9.211], [8.499, 0.393, 4.776], [5.481, 8.586, 7.43], [7.495, 2.711, 9.101], [7.495, 6.488, 2.927], [8.942, 10.37, 8.124], [8.507, 7.441, 10.359], [5.842, 1.915, 10.777], [9.638, 5.405, 0.246], [8.428, 9.169, 5.898], [7.386, 7.659, 3.814], [9.51, 0.505, 5.922], [7.486, 5.686, 5.068], [8.182, 1.509, 9.252], [10.749, 6.702, 9.362], [6.034, 0.525, 10.332], [5.091, 6.521, 9.948], [8.408, 0.789, 1.274], [4.081, 3.56, 1.546], [8.849, 0.916, 8.177], [0.738, 7.346, 5.982], [9.662, 6.559, 10.293], [1.472, 6.802, 3.589], [1.424, 5.374, 7.53], [5.798, 9.085, 1.641], [1.704, 2.259, 5.299], [3.535, 0.803, 1.763], [9.594, 1.595, 1.444], [8.093, 9.826, 4.693], [6.325, 2.985, 9.95], [6.753, 5.736, 8.241], [0.791, 6.626, 7.152], [7.355, 4.703, 7.46], [8.986, 1.496, 6.921], [8.34, 2.696, 6.781], [8.03, 3.996, 3.272], [7.915, 6.405, 1.61], [7.496, 7.134, 5.124], [5.558, 7.776, 10.503], [7.714, 7.428, 0.631], [2.826, 2.416, 9.856], [2.79, 5.436, 10.506], [9.64, 2.992, 1.532], [8.676, 3.981, 1.991], [3.732, 6.56, 10.337], [2.272, 9.628, 2.952], [7.66, 4.732, 6.035], [8.122, 2.931, 4.286], [0.095, 7.409, 8.186], [7.998, 1.459, 4.04], [8.685, 5.245, 1.257], [9.385, 9.966, 6.729], [4.433, 9.241, 1.471], [7.909, 7.9, 6.217], [5.868, 5.427, 9.314], [1.844, 3.011, 6.545], [1.983, 9.204, 0.112], [7.614, 5.305, 3.718], [4.276, 8.965, 5.114], [7.718, 3.396, 7.885], [1.538, 6.717, 2.265], [6.423, 8.175, 0.63], [2.5, 1.387, 2.597], [4.868, 10.842, 9.844], [3.09, 4.014, 2.36], [6.462, 9.837, 2.793], [0.702, 0.602, 0.178], [7.372, 9.096, 3.685], [8.486, 9.656, 9.223], [10.829, 0.714, 1.339], [1.805, 10.553, 10.73], [1.677, 4.278, 6.855], [1.493, 10.058, 6.108], [3.686, 10.176, 2.36], [5.525, 4.145, 9.841]], "Si": [[3.743, 8.436, 10.733], [3.831, 3.852, 10.55], [3.323, 0.777, 10.588], [7.081, 0.834, 2.518], [0.592, 0.669, 5.203], [2.687, 2.741, 3.757], [2.902, 0.011, 7.12], [1.201, 5.315, 9.416], [4.366, 9.578, 8.591], [4.818, 10.293, 3.892], [1.056, 0.277, 2.904], [0.136, 8.87, 6.868], [0.866, 2.212, 10.01], [2.131, 1.957, 8.108], [5.108, 1.981, 1.625], [7.119, 7.566, 7.857], [3.945, 1.308, 5.235], [2.419, 9.022, 4.755], [7.883, 0.176, 10.468], [1.649, 8.435, 1.691], [0.011, 3.99, 0.421], [1.912, 5.151, 1.355]]}}, "structure_relaxed_by_dft": {"cubic_cell_side_angstrom": 10.863, "positions_angstrom": {"C": [[1.486, 7.317, 4.79], [8.044, 3.404, 5.609], [4.907, 8.733, 6.242], [8.181, 8.266, 9.233], [8.454, 0.355, 4.779], [5.473, 8.633, 7.439], [7.53, 2.681, 9.133], [7.434, 6.446, 2.927], [8.948, 10.341, 8.104], [8.522, 7.416, 10.391], [5.864, 1.904, 10.802], [9.646, 5.372, 0.276], [8.449, 9.128, 5.888], [7.379, 7.632, 3.809], [9.485, 0.47, 5.904], [7.442, 5.671, 5.081], [8.239, 1.483, 9.276], [10.789, 6.699, 9.418], [6.121, 0.491, 10.376], [5.081, 6.512, 9.957], [8.479, 0.701, 1.299], [4.115, 3.553, 1.657], [8.87, 0.892, 8.176], [0.803, 7.309, 6.036], [9.692, 6.543, 10.344], [1.428, 6.841, 3.585], [1.483, 5.276, 7.64], [5.791, 9.065, 1.597], [1.275, 2.456, 5.035], [3.54, 0.753, 1.746], [9.622, 1.572, 1.43], [8.094, 9.777, 4.679], [6.378, 2.968, 10.015], [6.762, 5.718, 8.266], [0.864, 6.498, 7.174], [7.349, 4.692, 7.484], [8.977, 1.467, 6.914], [8.314, 2.67, 6.79], [7.955, 3.963, 3.28], [7.878, 6.362, 1.614], [7.496, 7.112, 5.128], [5.555, 7.806, 10.443], [7.705, 7.391, 0.638], [2.868, 2.464, 9.934], [2.811, 5.423, 10.634], [9.646, 2.96, 1.606], [8.633, 3.951, 2.022], [3.738, 6.574, 10.375], [2.267, 9.595, 2.9], [7.628, 4.715, 6.049], [8.054, 2.899, 4.3], [0.125, 7.349, 8.203], [7.964, 1.43, 4.047], [8.658, 5.201, 1.275], [9.391, 9.944, 6.719], [4.424, 9.218, 1.419], [7.916, 7.87, 6.223], [5.886, 5.411, 9.375], [1.398, 3.328, 6.009], [1.918, 9.236, 0.06], [7.54, 5.273, 3.721], [4.275, 8.992, 5.111], [7.71, 3.356, 7.904], [1.48, 6.746, 2.267], [6.43, 8.173, 0.586], [2.503, 1.333, 2.611], [4.94, 0.057, 9.826], [3.112, 4.004, 2.472], [6.449, 9.814, 2.777], [0.737, 0.679, 0.096], [7.368, 9.054, 3.672], [8.516, 9.624, 9.224], [0.026, 0.751, 1.273], [1.82, 10.589, 10.67], [1.806, 3.984, 7.085], [1.51, 10.171, 6.047], [3.679, 10.142, 2.319], [5.586, 4.151, 9.939]], "Si": [[3.741, 8.459, 10.659], [3.874, 3.86, 10.665], [3.374, 0.816, 10.595], [7.12, 0.774, 2.497], [0.442, 0.678, 5.109], [2.696, 2.675, 3.782], [2.933, 0.301, 6.963], [1.361, 5.496, 9.415], [4.352, 9.701, 8.558], [4.846, 10.281, 3.854], [1.023, 0.217, 2.847], [0.21, 8.854, 6.891], [0.906, 2.342, 10.001], [2.215, 2.361, 8.125], [5.124, 1.958, 1.676], [7.086, 7.561, 7.847], [4.199, 1.349, 5.059], [2.429, 9.018, 4.723], [7.962, 0.13, 10.501], [1.456, 8.49, 1.637], [0.03, 3.976, 0.616], [1.953, 5.137, 1.464]]}}, "run_times": ["melt and quenches on learned NEPs in LAMMPS, and an anneal on PET-MAD-S 1.6, 6 runs (100 atoms): 4,911 to 5,621 s each on 4 vCPUs (AMD EPYC).", "r²SCAN+rVV10 relaxation in VASP, 5 runs (100 atoms): 514 to 1,153 s each on 16 vCPUs (AMD EPYC).", "r²SCAN response to a field in VASP, with no result, 2 runs: 66 to 87 s each on 16 vCPUs (AMD EPYC, Intel Xeon).", "r²SCAN+rVV10 elastic constants in VASP, 5 runs (100 atoms): 959 to 1,138 s each on 16 vCPUs (AMD EPYC).", "HSE06 levels in VASP, 3 runs (100 atoms): 106 to 127 s each on 16 vCPUs (AMD EPYC).", "r²SCAN optical spectrum in VASP, 3 runs (100 atoms): 332 to 632 s each on 16 vCPUs (AMD EPYC).", "r²SCAN response to a field in VASP (100 atoms): 2,713 s on 16 vCPUs (AMD EPYC).", "a step, with no result: 11,148 s on 16 vCPUs (AMD EPYC).", "r²SCAN+rVV10 force constants in VASP (100 atoms): 495 s on 16 vCPUs (AMD EPYC)."]}